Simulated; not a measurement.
{"fragment": "TiHCl", "formula": "TiHCl", "face": "TiN(100)", "about": "Part of a network of reactions for the thermal atomic layer deposition of TiN on itself. The slab was cut from the crystal at rev-vdW-DF2's lattice (a = 4.230 Å), and is 6.4 Å thick, with its lowest 50% of atoms held and N and Ti outermost. In rev-vdW-DF2 it had the lowest surface energy of 6 endings with the film's own formula, of 6 low-index faces that aren't polar, each in its smallest cell. In rev-vdW-DF2's tests of this slab with Cl, CO and an adatom, a finer k-mesh than the energies' moved an energy of adsorption by up to 0.03 eV (1.4%), a wider cell (where the site was the same) by 0.010 eV (0.5%), and more held layers by 0.12 eV (6.2%), where the percentages are of those energies' mean size. Its low work function can bring the program's warning of density in the vacuum, but 7.5 Å more vacuum moved the energies of NH₃, NH₂ and Br by under 0.001 eV (0.1% of their binding). Vibrations are taken on a rigid slab, so by the reduced mass the stretch of a bond to one of its N, other than H's, can be a quarter or more too low.", "method": "Plane-wave PAW DFT. rev-vdW-DF2 made the structures and vibrations, from starts that learned potentials proposed, and r²SCAN+rVV10, optB88-vdW and RPBE are single points on those structures. optB88-vdW is close kin to rev-vdW-DF2, so their agreement shows little, and RPBE has no dispersion, so it binds large fragments too weakly. A star marks what is adsorbed. Each fragment is alone in its cell on a clean face, where a film that grows is crowded and rough. Energies are electronic, with no zero-point energy unless they say so. The slab is Ti48N48, with its lowest 48 atoms held, in a cell of 1.07 nm² by 22.5 Å, with a dipole correction. Its k-mesh is 2×2 shifted for structures and 3×3 for energies, which are extrapolated from a Gaussian smearing of 0.2 eV. Each energy had a search for lower electronic states. rev-vdW-DF2's also tested for a magnet, and the other methods have spin only where it found one. Free molecules and solids were relaxed in rev-vdW-DF2 too, in cells and meshes of their own, and each method has one cutoff for them and the slab. Atoms count as bonded within 1.22 times the sum of their covalent radii plus 0.1 Å, and hollows of different stacking aren't told apart. Wavenumbers are with the slab held still, so by the reduced mass the stretch of a bond to one of its atoms is too low, by up to about half where that atom is much the lighter.", "search": "The learned potential PET-MAD relaxed 40 starts, which were made by docking it at random sites. It then tried 16 changes to the lowest. Another learned potential relaxed 96 more starts. DFT relaxed 2 of the proposed structures.", "known_errors": ["Against 9 binding energies of H, O and small molecules on Ru, Rh and Ir, derived from measurements, the mean absolute error was 0.33 eV (29% of the mean size) in rev-vdW-DF2, 0.49 (43%) in r²SCAN+rVV10, 0.33 (29%) in optB88-vdW and 0.29 (25%) in RPBE. In rev-vdW-DF2, all of them were too strong. RPBE's error is mostly that of NH₃ and two alkanes, which it binds too weakly or not at all. In rev-vdW-DF2, 7 differences between them of over 0.2 eV (0.61 on average) were 25% off, and 100% had the right sign. So rev-vdW-DF2 missed our pass mark (0.2 eV and 25%, with differences under 50% off and 85% right in sign). Trends between faces are barely tested. No measured case had a halogen, a precursor or a large ligand, or was on Mo or a compound.", "In all 26 whole reactions that were checked against tabulated enthalpies (of metal halides, carbonyls and RuO₄), all four methods put the way from the gaseous precursor to the film too far uphill, by a mean 1.6 to 1.9 eV a molecule (47% to 57% of the mean size). Their spread doesn't show this error, and how it's shared among the steps is unknown.", "A random 75 early fragments were searched again, about three times as hard and from another seed. In rev-vdW-DF2 that found a state over 0.1 eV lower (3% of a mean formation energy) in 6 of them, by at most 0.8 eV. The larger ones among them had had about 50 to 65 starts on PET-MAD, where later ones have 112."], "formation_energy_eV": {"reaction": "Ti(solid) + HCl(g) → TiHCl*", "rev-vdW-DF2": -1.72, "r²SCAN+rVV10": -2.0, "optB88-vdW": -1.91, "RPBE": -1.06, "range": "0.94 eV, 56% of their mean size (0.28 eV without RPBE)", "signs": "agree"}, "in_rev-vdW-DF2": {"bonded": "Ti to 1 N and 4 Ti; Cl to 1 Ti; H to 1 Ti", "bonds_to_the_slab_Å": {"Ti1–N(s)": [1.87], "Ti1–Ti(s)": [2.87, 2.94, 2.94, 2.96], "Cl2–Ti(s)": [2.66], "H3–Ti(s)": [1.96]}, "own_bonds_Å": {"Ti1–Cl2": 2.32, "Ti1–H3": 1.85}, "bader_charge_e": -0.15, "bader_charges_e": {"Ti1": 1.15, "Cl2": -0.71, "H3": -0.59}, "work_function_eV": {"clean": 3.17, "with_it": 3.62}, "d_band_centre_of_the_bonded_atoms_when_clean_eV": 0.79, "largest_move_of_a_slab_atom_Å": 0.14, "wavenumbers_cm-1": "72 91 108 146 314 381 560 1012 1348", "poses_and_their_eV_above_it_on_the_structures_mesh": [["Ti to 1 N and 4 Ti; Cl to 1 Ti; H to 1 Ti", 0.0], ["Ti to 2 N and 2 Ti; H to 1 Ti", 0.32]], "structure_Å": "Ti1 0.00 0.00 1.85; Cl2 2.15 0.43 2.61; H3 -1.81 -0.37 1.88; Ti(s) -2.10 -0.42 -0.05; Ti(s) -0.36 2.17 -0.09; Ti(s) 2.22 0.44 -0.05; Ti(s) 0.50 -2.15 -0.09; N(s) 0.06 0.01 -0.02"}, "run_times": ["a search for a fragment's poses with the learned potential PET-MAD (99 atoms): 219 s on 16 vCPUs (Intel Xeon).", "relaxations with a learned potential, and not DFT (99 atoms): 5 s on one shared H100.", "rev-vdW-DF2 relaxation of a slab, 3 runs (96 to 99 atoms): 72 to 354 s each on 16 vCPUs (Intel Xeon).", "rev-vdW-DF2 single point on a slab, with a search for lower electronic states, 3 runs (96 to 99 atoms): 50 to 395 s each on 16 vCPUs (AMD EPYC, Intel Xeon).", "r²SCAN+rVV10 single point on a slab, with a search for lower electronic states, 2 runs (96 to 99 atoms): 131 to 439 s each on 16 vCPUs (AMD EPYC, Intel Xeon).", "optB88-vdW single point on a slab, with a search for lower electronic states, 2 runs (96 to 99 atoms): 105 to 250 s each on 16 vCPUs (Intel Xeon).", "RPBE single point on a slab, with a search for lower electronic states, 2 runs (96 to 99 atoms): 47 to 184 s each on 16 vCPUs (Intel Xeon).", "rev-vdW-DF2 force constants of an adsorbate by finite differences in the DFT code (99 atoms): 330 s on 16 vCPUs (AMD EPYC)."]}